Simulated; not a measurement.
{"formula": "CaNiIn", "space_group": "Pnma", "property": "plasma frequency and Fermi velocity", "method": {"name": "r²SCAN", "program": "The DFT code and BoltzTraP2 26.3.1", "known_error": "In our tests on 28 metals, its plasma frequencies missed the measured ones by 13% in the median and were mostly too high, most of all in the magnets Fe and FeSn, at 1.7 and 2.6 times the measured."}, "notes": ["BoltzTraP2 interpolated the bands from 959 irreducible k-points. The sums over the Fermi surface are at 300 K, without spin–orbit coupling. The plasma frequency is Drude's, unscreened. All electrons are taken to have one mean free path λ, which isn't calculated. Correlations that make electrons heavier are left out."], "caution": "The crystal's structure or ground state is in some doubt; see the notes after the results.", "structure": {"cell": {"a": 7.621, "b": 4.691, "c": 7.116}, "sites": [["Ca", "4c", 0.0249, 0.25, 0.19], ["Ni", "4c", 0.3497, 0.25, 0.9321], ["In", "4c", 0.189, 0.25, 0.6085]], "relaxed_in": "r²SCAN", "starting_structure": "a calculated one from the Open Quantum Materials Database"}, "values": {"plasma_frequency_eV": 3.48, "rms_fermi_velocity_1e5_m_per_s": 4.29, "resistivity_times_mean_free_path_1e-16_ohm_m2": 18.6, "lowest_plasma_frequency_eV": 3.26, "highest_plasma_frequency_eV": 3.77, "resistivity_times_mean_free_path_along_best_axis_1e-16_ohm_m2": 15.8, "resistivity_times_mean_free_path_along_worst_axis_1e-16_ohm_m2": 21.5}, "ground_state": {"method": "r²SCAN", "program": "dft", "energy_above_hull_meV_per_atom": 58, "magnetic_order": "none"}, "notes_on_the_results": {"notes": ["The plasma frequency is 3.77 eV along b, 3.38 along a and 3.26 along c, with a root mean square of 3.48. On their own k-mesh, these sums have 0.53 states per eV and atom at the Fermi level.", "The resistivity times λ is 15.8 × 10⁻¹⁶ Ω m² along b, 19.3 along a and 21.5 along c, with a harmonic mean of 18.6.", "The remaining notes are on the crystal's structure and ground state.", "Started from a learned potential's guess instead, DFT relaxes the crystal into another form, with space group Pnma and 20.86 Å³ per atom, which is 12 meV per atom lower.", "Another structure of this formula, one built by analogy with a form of CaPdIn, in space group Pnma too but with its atoms arranged differently, lies 11 meV per atom below the crystal."]}, "run_times": {"this_property": ["r²SCAN single point with band energies, 7 runs (12 atoms, 200 k-points): from 24 s (bands at 63 k-points) to 58 s (bands at 959 k-points) on 16 vCPUs (Intel Xeon), summing to 4.2 min.", "BoltzTraP2, band interpolation and Boltzmann transport, 4 runs (12 atoms, 8 bands): from 3 s (63 irreducible k-points) to 6 s (959 irreducible k-points) on 4 vCPUs (AMD EPYC), summing to 17 s.", "Together these used 68 vCPU-minutes."]}}